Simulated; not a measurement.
{"formula": "BaV2O6", "space_group": "C222", "property": "orbital make-up of the electronic states", "method": {"name": "r²SCAN, with Löwdin's projections of the states", "program": "our DFT code", "known_error": "In our tests on 61 crystals, our DFT code and VASP agreed within 0.05 eV on a centre and 1 point on a share nine times in ten, but another choice of orbitals often changes a share by 10 to 60% of itself, and typically moves a centre by 0.1 eV, or by 0.3 for an early metal's d and 0.7 for a metal's p."}, "notes": ["Our DFT code projects the states on free atoms' orbitals, made orthogonal by Löwdin's method, and our own script averages over energy, so counts and shares are approximate.", "A shell's centre is the mean energy of the middle 80% of its filled states, over all its element's atoms, and its marks are the means around their 10% and 90% points. Its count includes its share of the bonds, so a formally empty shell has one too.", "What a shell has below the lowest energy that is counted, as in the 2s bands of N, O and F, is left out, so its count can be short.", "Energies are from the valence-band top, and states are counted down to −12 eV, or −17 for Ba 5p. A shell may have gaps between its marks, so its centre is a mean and needn't be a level. Weight in a distant band can pull a mark far out, and the centre too.", "The shares of the highest filled and the lowest empty state are means over any states that are degenerate with them. Those within 0.3 eV can differ, since a flatter band nearby can outweigh that state.", "The rest of the states lies in shells that aren't named, such as most elements' outer s, or in no orbital, as between the atoms. Most metals' empty p shells aren't projected on, so their neighbours' counts and shares take in part of that weight.", "The empty d shell of Ba is projected on for the shares, and not for the counts.", "The d shell of Ba is wide enough to take in part of the neighbours' states, so its weight in the filled states can be too high.", "These states are calculated without spin–orbit coupling, which would split Ba 5p.", "The remaining notes are on the crystal's structure and ground state.", "In our tests on thirteen oxides of pentavalent V, the gap in r²SCAN was from 13% narrower than the measured one to 30% wider, and more often wider."], "caution": "The crystal's structure or ground state is in some doubt; see the notes after the results.", "values": {"filled_shells": {"Ba 5p": {"electrons_per_atom": 6.0, "centre_eV": -9.82, "lower_mark_eV": -10.2, "upper_mark_eV": -8.9}, "V 3d": {"electrons_per_atom": 2.9, "centre_eV": -2.93, "lower_mark_eV": -4.2, "upper_mark_eV": -1.6}, "O 2p": {"electrons_per_atom": 4.8, "centre_eV": -1.9, "lower_mark_eV": -3.7, "upper_mark_eV": -0.4}}, "shares_within_0.3_eV_of_the_valence_band_top_percent": {"O 2p": 96, "Ba 5d": 1, "V 3d": 1, "the rest": 2}, "shares_within_0.3_eV_of_the_conduction_band_bottom_percent": {"V 3d": 77, "O 2p": 17, "Ba 5d": 2, "the rest": 4}, "shares_of_the_highest_filled_state_percent": {"O 2p": 97, "Ba 5d": 1, "the rest": 2}, "shares_of_the_lowest_empty_state_percent": {"V 3d": 79, "O 2p": 15, "Ba 5d": 2, "the rest": 4}}, "structure": {"cell": {"a": 8.479, "b": 12.665, "c": 7.929}, "sites": [["Ba", "2a", 0, 0, 0], ["Ba", "4h", 0, 0.1638, 0.5], ["V", "4k", 0.25, 0.25, 0.9345], ["V", "8l", 0.176, 0.4265, 0.2599], ["O", "4j", 0, 0.5, 0.2469], ["O", "8l", 0.094, 0.2257, 0.8178], ["O", "8l", 0.1671, 0.0009, 0.7005], ["O", "8l", 0.1686, 0.3401, 0.4122], ["O", "8l", 0.2242, 0.3668, 0.0613]], "relaxed_in": "r²SCAN", "starting_structure": "a calculated one from the Materials Project"}, "ground_state": {"method": "r²SCAN", "program": "our DFT code", "energy_above_hull_meV_per_atom": 0, "magnetic_order": "none"}, "notes_on_the_results": {"notes": ["The highest energy at which Ba 5p holds most of the states is −9.50 eV, and the next band begins 5.20 eV above that.", "The remaining notes are on the crystal's structure and ground state.", "Only estimates put some other structures of this formula higher, so one may still be lower. They rest partly on a stored DFT result in our DFT code's r²SCAN+rVV10, shifted by a fit to the scale of our DFT code's r²SCAN, and partly on a structure that a learned potential relaxed, and DFT didn't."]}, "run_times": {"this_property": ["Our DFT code, r²SCAN single point with density of states, 2 runs (27 atoms, 4×4×4 k-mesh, 448-point k-mesh for the density of states): 49 to 51 s each on 16 vCPUs (AMD EPYC).", "Of these, the runs added for the analysis of the shells used 13 vCPU-minutes.", "Of these, the runs added for the analysis of the band edges used 14 vCPU-minutes."]}}